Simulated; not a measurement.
{"formula": "Mg7In2", "space_group": "P-31m", "property": "electric field gradients and quadrupole couplings", "method": {"name": "r²SCAN", "program": "dft", "known_error": "In our tests on 74 crystals, 83 quadrupole couplings of various elements lay typically 10% from the measured ones, and within 25% four times in five, though small ones can be far off."}, "notes": ["The gradients are for atoms at rest. Vzz is the tensor's principal value of largest size. A coupling is the size of eQVzz/h, for the isotope's tabulated quadrupole moment Q (Stone, IAEA, INDC(NDS)-0833, 2021). A site's number counts its element's sites in the structure's order.", "Spin–orbit coupling is left out, which can move the gradients at and beside In. In our tests it moved some heavy elements' by next to nothing, and Bi's in Bi₂Se₃ by over half."], "caution": "Some of these results are doubtful; see the notes after them.", "values": {"sites": {"Mg1": {"Vzz_1e21_V_per_m2": -0.58, "asymmetry": 0.0, "isotope": "25Mg", "quadrupole_coupling_size_MHz": 2.78, "highest_NQR_line_MHz": 0.833}, "Mg2": {"Vzz_1e21_V_per_m2": -0.21, "asymmetry": 0.31, "isotope": "25Mg", "quadrupole_coupling_size_MHz": 0.994, "highest_NQR_line_MHz": 0.293}, "In": {"Vzz_1e21_V_per_m2": -7.18, "asymmetry": 0.0, "Vzz_axis": "along c", "isotope": "115In", "quadrupole_coupling_size_MHz": 134, "highest_NQR_line_MHz": 22.3}}}, "structure": {"cell": {"a": 5.597, "c": 7.577}, "sites": [["Mg", "1a", 0, 0, 0], ["Mg", "6k", 0.3346, 0, 0.3317], ["In", "2c", "1/3", "2/3", 0]], "relaxed_in": "r²SCAN", "starting_structure": "a calculated one from the Alexandria database"}, "ground_state": {"method": "r²SCAN", "program": "dft", "energy_above_hull_meV_per_atom": 49, "magnetic_order": "none"}, "notes_on_the_results": {"notes": ["By Löwdin's projections, In's p orbital along the axis of Vzz holds 1.25 electrons, and the two across it 0.91 each on average. These counts move charge from anions to cations, so they compare only between sites with like neighbours, and to about 0.03 electron. In our tests such counts followed large changes of a gradient, but not always those of about 10%.", "At Mg1 and Mg2, a coarser mesh of k-points may change the gradient by up to a quarter, or by 0.04 × 10²¹ V/m² where it is small."]}, "run_times": {"this_property": ["r²SCAN single point with electric field gradients, 2 runs (9 atoms): 7 s (1,029 k-points) and 14 s (2,187 k-points) on 16 vCPUs (AMD EPYC).", "r²SCAN single point (9 atoms, 567 k-points): 16 s on 4 vCPUs (AMD EPYC).", "Together these used 6.7 vCPU-minutes."]}}